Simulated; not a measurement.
{"formula": "C16H16I2O14Zn2", "space_group": "C2", "property": "effective masses", "method": {"name": "r²SCAN+rVV10 without spin–orbit coupling or phonons, as the bare bands' conductivity masses, averaged over each edge's carriers at 300 K", "program": "The DFT code and BoltzTraP2 26.3.1"}, "notes": ["A carrier's mass is the harmonic mean over directions.", "The distance to the next band is the least at one k-point, among the states within 0.1 eV of the edge.", "A density-of-states mass gives the effective density of states at 300 K, and can lie under the conductivity mass where a band isn't parabolic.", "Spin–orbit coupling on its heavy atoms can change the masses markedly.", "Values are capped at 50 mₑ. A heavier mass is only rough, and the interpolation's noise can make it far too light.", "Coordinates of k are in the reciprocal axes of the conventional cell.", "The remaining notes are on the crystal's structure and ground state.", "The gap in r²SCAN+rVV10 is typically 20 to 30% too narrow, by our tests."], "caution": "Some of these results are doubtful; see the notes after them.", "structure": {"cell": {"a": 10.79, "b": 9.592, "c": 11.205, "beta": 98.89}, "sites": [["Zn", "2a", 0, 0.0063, 0], ["Zn", "2a", 0, 0.4265, 0], ["H", "4c", 0.0567, 0.8098, 0.3663], ["H", "4c", 0.1052, 0.1, 0.7731], ["H", "4c", 0.1141, 0.6718, 0.0384], ["H", "4c", 0.147, 0.3261, 0.8503], ["H", "4c", 0.1706, 0.5891, 0.1523], ["H", "4c", 0.1624, 0.1868, 0.6785], ["H", "4c", 0.1752, 0.0171, 0.3066], ["H", "4c", 0.2142, 0.455, 0.9213], ["C", "4c", 0.0268, 0.7453, 0.6463], ["C", "4c", 0.0452, 0.6505, 0.5568], ["C", "4c", 0.0835, 0.8517, 0.8486], ["C", "4c", 0.1126, 0.7583, 0.7518], ["C", "4c", 0.1522, 0.5667, 0.5763], ["C", "4c", 0.1756, 0.1978, 0.1273], ["C", "4c", 0.2214, 0.6775, 0.7673], ["C", "4c", 0.2407, 0.5805, 0.6797], ["O", "4c", 0.0127, 0.9575, 0.8209], ["O", "4c", 0.0956, 0.5969, 0.0924], ["O", "4c", 0.1076, 0.3019, 0.1313], ["O", "4c", 0.133, 0.4152, 0.8886], ["O", "4c", 0.1254, 0.8254, 0.9572], ["O", "4c", 0.1692, 0.1697, 0.764], ["O", "4c", 0.1621, 0.1032, 0.0469], ["I", "4c", 0.1813, 0.4178, 0.4461]], "relaxed_in": "r²SCAN+rVV10", "starting_structure": "a measured one from the Crystallography Open Database"}, "values": {"electron_mass_mₑ": 30, "electron_masses_by_direction_mₑ": {"along b": 18, "at 17° from [101]": 26, "at 19° from [10−1]": "over 50"}, "electron_density_of_states_mass_mₑ": 17, "effective_density_of_conduction_states_at_300_K_per_cm3": 1.7e+21, "conduction_bottom_at": "zone-boundary point k = (0.5, 0.5, −0.5)", "distance_to_the_next_conduction_band_eV": 0.19, "hole_mass_mₑ": 6.8, "hole_masses_by_direction_mₑ": {"along b": 4.3, "at 8° from [10−1]": 6.9, "at 5° from [101]": 15}, "hole_density_of_states_mass_mₑ": 5.6, "effective_density_of_valence_states_at_300_K_per_cm3": 3.3e+20, "valence_top_at": "zone-boundary point k = (0, 0, 0.5)", "distance_to_the_next_valence_band_eV": 0.09}, "ground_state": {"method": "r²SCAN+rVV10", "program": "dft", "energy_above_hull_meV_per_atom": 155, "magnetic_order": "none"}, "notes_on_the_results": {"notes": ["Electrons, whose edge lies at the zone-boundary point k = (0.5, 0.5, −0.5): 18.3 mₑ along b, 26.0 at 17° from [101] and 130 at 19° from [10−1], with a harmonic mean of 29.6. Their density-of-states mass, with all bands and valleys, is 16.6 mₑ. At the edge's own wavevector, the next band lies 0.29 eV higher. Among the states within 0.1 eV of the edge, that vertical distance falls to about 0.19 eV."], "on_the_method": {"known_error": "We have no test on bands as narrow as its electrons' and holes', whose masses depend strongly on the functional, and whose real carriers often hop as small polarons."}}, "run_times": {"this_property": ["r²SCAN+rVV10 single point with band energies, 5 runs (50 atoms, 16 k-points): from 13 s (bands at 1 k-point) to 3.8 min (bands at 320 k-points) on 16 vCPUs, summing to 8.2 min.", "BoltzTraP2, band interpolation and Boltzmann transport (50 atoms, 7 bands, 216 irreducible k-points): 3 s on 4 vCPUs (AMD EPYC).", "Together these used 2.2 vCPU-hours."]}}